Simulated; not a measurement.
{"formula": "KNaFeBr4", "space_group": "P2_1", "property": "refractive index and optical absorption", "method": {"name": "r²SCAN+U+rVV10 by independent particles, moved to HSE06's gap, without excitons, local fields, phonons or spin–orbit coupling", "program": "dft", "known_error": "We have no test on magnets, and in our tests on 54 other crystals with direct gaps over 1.2 eV, it missed the refractive index measured below the gap by 3% on average."}, "notes": ["In a magnet one shift for all transitions is crude, and those within an ion's own shell, which colour many such crystals, are missing.", "The onsets share the error of HSE06's gap. In our tests on 44 magnetic insulators of 3d metals, HSE06 missed the measured gap, mostly an edge of absorption, by 0.7 eV on average, and was usually too wide.", "The remaining notes are on the crystal's structure and ground state.", "In our tests on five chlorides and bromides, the gap in r²SCAN with a U was up to 1.5 eV too narrow.", "r²SCAN+U+rVV10 can choose the wrong magnetic order, or give one to a crystal that really has none.", "With a U, an order of the d orbitals can distort a crystal far more than it really does."], "values": {"refractive_index_at_long_wavelengths": 1.74, "electronic_permittivity": 3.04, "refractive_index_at_589_nm": 1.78, "refractive_index_at_589_nm_by_polarisation": {"at 8° from c": 1.77, "along b": 1.77, "nearly perpendicular to the bc plane": 1.79}, "birefringence_at_long_wavelengths": 0.018, "birefringence_at_589_nm": 0.02, "abbe_number": 29, "onset_of_direct_absorption_at_1_per_μm_eV": 3.8, "onset_above_band_gap_eV": 0.18, "onset_of_direct_absorption_at_10_per_μm_eV": 4.87, "direct_absorption_at_589_nm_per_μm": 0, "efficiency_of_an_ideal_solar_cell_0.5_μm_thick_by_direct_absorption_percent": 0.4}, "structure": {"cell": {"a": 7.057, "b": 7.308, "c": 8.542, "beta": 106.63}, "sites": [["K", "2a", 0.2397, 0, 0.0592], ["Na", "2a", 0.229, 0.9954, 0.5608], ["Fe", "2a", 0.235, 0.4679, 0.3264], ["Br", "2a", 0.0087, 0.7299, 0.2673], ["Br", "2a", 0.0229, 0.7233, 0.7297], ["Br", "2a", 0.4224, 0.4426, 0.1256], ["Br", "2a", 0.4535, 0.3849, 0.5933]], "relaxed_in": "r²SCAN+U+rVV10 (U = 2.5 eV on Fe)", "starting_structure": "a calculated one from the Alexandria database"}, "ground_state": {"method": "r²SCAN+U+rVV10", "program": "dft", "energy_above_hull_meV_per_atom": 56, "magnetic_order": "antiferromagnetic"}, "notes_on_the_results": {"notes": ["Every transition is moved up by 0.69 eV, which makes the least direct gap 3.65 eV, as in HSE06. The band gap in HSE06 is 3.62 eV, and without phonons nothing is absorbed between the two.", "The transition across r²SCAN+U+rVV10's least direct gap is forbidden or nearly so: its Kane energy 2|p|²/m is under 0.01 eV. The first transition at that point whose mean Kane energy is 1 eV or more lies 2.68 eV higher.", "Some polarisation reaches 1 per μm at 3.65 eV, and each has done so by 4.10 eV. But they don't all reach it at once until 4.51 eV.", "Up to 11 eV, the mean ε₂, smoothed by 0.1 eV, has peaks of 0.97 at 5.2 eV and 4.5 at 9.5 eV.", "The remaining notes are on the crystal's structure and ground state.", "The crystal's relaxation began in space group P2_1/m with 14 atoms in the primitive cell, and didn't keep that symmetry."]}, "run_times": {"this_property": ["HSE06 single point with band energies (28 atoms, 12 k-points, bands at 9 k-points, spin-polarised): 3.7 min on 32 vCPUs (Intel Xeon).", "r²SCAN+U+rVV10 single point with independent-particle optics (28 atoms, 48 k-points, 291 bands, k·p interpolation between the k-points, spin-polarised): 3.4 min on 16 vCPUs (Intel Xeon).", "r²SCAN+U+rVV10 single point with independent-particle optics (28 atoms, 48 k-points, 1 k-point for the optics, 82 empty bands, spin-polarised): 1.9 min on 16 vCPUs (Intel Xeon).", "Together these used 3.4 vCPU-hours."]}}